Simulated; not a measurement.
{"formula": "CsCm2Ti2NbO10", "space_group": "Cm", "property": "refractive index and optical absorption", "method": {"name": "r²SCAN by independent particles, moved to HSE06's gap, without excitons, local fields, phonons or spin–orbit coupling", "program": "dft", "known_error": "We have no test on magnets, and in our tests on 54 other crystals with direct gaps over 1.2 eV, it missed the refractive index measured below the gap by 3% on average."}, "notes": ["In a magnet one shift for all transitions is crude, and those within an ion's own shell, which colour many such crystals, are missing. If p, d or f levels of Cm form a band edge, spin–orbit coupling mixes them, which can brighten a weak or forbidden transition, though not one that parity forbids, and can shrink the spread between polarisations. r²SCAN misplaces the f levels of Cm, so the transitions from or to them are unreliable.", "Spin–orbit coupling, which is left out, narrows the band gap by an estimated 0.27 eV, and may move the onsets by as much.", "The onsets share the error of HSE06's gap. We have no test on such magnets, and in our tests on four magnetic dioxides of actinides HSE06 missed the measured gap by 0.3 eV on average.", "The remaining notes are on the crystal's structure and ground state.", "Nearly all the compounds of Cm from which the hull is built are copies of like elements' compounds, so a missing competing phase is likelier than usual.", "The gap in r²SCAN is typically 20 to 30% too narrow, by our tests.", "With spin–orbit coupling a gap in r²SCAN is usually too narrow, so it needn't be nearer the real one than the gap without.", "r²SCAN can choose the wrong magnetic order, or give one to a crystal that really has none."], "caution": "The crystal's structure or ground state is in some doubt; see the notes after the results.", "values": {"refractive_index_at_long_wavelengths": 2.11, "electronic_permittivity": 4.44, "refractive_index_at_589_nm": 2.16, "refractive_index_at_589_nm_by_polarisation": {"along a": 2.14, "along b": 2.15, "along c": 2.2}, "birefringence_at_long_wavelengths": 0.062, "birefringence_at_589_nm": 0.061, "abbe_number": 28, "onset_of_direct_absorption_at_1_per_μm_eV": 4.29, "onset_above_band_gap_eV": 1.16, "onset_of_direct_absorption_at_10_per_μm_eV": 4.95, "direct_absorption_at_589_nm_per_μm": 0, "efficiency_of_an_ideal_solar_cell_0.5_μm_thick_by_direct_absorption_percent": 0.6}, "structure": {"cell": {"a": 5.456, "b": 5.423, "c": 15.435, "beta": 90.33}, "sites": [["Cs", "2a", 0, 0, 0], ["Cm", "2a", 0.0171, 0, 0.3362], ["Cm", "2a", 0.0297, 0, 0.6183], ["Ti", "2a", 0.5008, 0, 0.4889], ["Ti", "2a", 0.5042, 0, 0.2077], ["Nb", "2a", 0.4967, 0, 0.7696], ["O", "2a", 0.4723, 0, 0.6188], ["O", "2a", 0.4845, 0, 0.3691], ["O", "2a", 0.5014, 0, 0.0989], ["O", "2a", 0.4964, 0, 0.8837], ["O", "4b", 0.2272, 0.2427, 0.4995], ["O", "4b", 0.2367, 0.2467, 0.7377], ["O", "4b", 0.2541, 0.2515, 0.2439]], "relaxed_in": "r²SCAN", "starting_structure": "a guess, made by putting other elements into another crystal's structure, with its cell estimated from like compounds, by learned potentials and a fit to DFT's volumes"}, "ground_state": {"method": "r²SCAN", "program": "dft", "energy_above_hull_meV_per_atom": 47, "magnetic_order": "antiferromagnetic"}, "notes_on_the_results": {"notes": ["Every transition is moved up by 1.11 eV, which makes the least direct gap 3.13 eV, as in HSE06. That is also its band gap.", "The transition across r²SCAN's least direct gap is weak: its Kane energy 2|p|²/m is 0.07 eV, as a mean over polarisations. That is summed over the 2 transitions within about 0.03 eV of the lowest. The first transition at that point whose mean Kane energy is 1 eV or more lies 2.39 eV higher.", "Direct absorption that is under 1 per μm, but can still matter in a thick piece, begins at the least direct gap of 3.13 eV.", "Some polarisation reaches 1 per μm at 3.99 eV, and at 4.63 eV all of them do, a spread of 0.64 eV. The first polarisation lies along b and the last along c, 90° apart. In between, the strongest absorption falls back to 1.4 per μm, at 4.22 eV.", "Up to 10 eV, the mean ε₂, smoothed by 0.1 eV, has a peak of 6.6 at 7.8 eV.", "Sunlight (AM1.5G) offers 1.2 mA/cm² above the band gap of 3.13 eV, of which a film 500 nm thick on a mirror, with no reflection at its front, absorbs 0.2. With only the radiative loss of a perfect absorber with that gap, a film's efficiency would be 0.6%.", "The remaining notes are on the crystal's structure and ground state.", "The ground state's band edges weren't searched for again with spin–orbit coupling, so its gap with that may be too wide."]}, "run_times": {"this_property": ["HSE06 single point with band energies (32 atoms, 20 k-points, bands at 5 k-points, spin-polarised): 20 min on 16 vCPUs (Intel Xeon).", "r²SCAN single point with independent-particle optics, 2 runs (32 atoms, 100 k-points, spin-polarised): 1.8 min (1 k-point for the optics, 124 empty bands) and 97 min (175 empty bands, k·p interpolation between the k-points) on 16 vCPUs.", "Together these used 32 vCPU-hours."]}}